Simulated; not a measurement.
{"formula": "Ca2AgGe", "space_group": "P4/mmm", "property": "relaxed structure and formation energy", "method": {"name": "r²SCAN", "program": "dft", "known_error": "On alloys and other crystals with few anions or none in our tests, it missed measured formation enthalpies by 0.05 eV per atom and volumes by 1.5% on average. Its competing phases and elements may have used any of our builds. Put on one zero, their energies agreed within 0.13 meV per atom in nine of ten, but about one magnetic run in fifty ended in another state."}, "notes": ["A learned potential took the relaxation's first steps, and DFT finished it. No distortion of lower symmetry was looked for, except any that an order of spins or orbitals brings, so the crystal may be unstable against one.", "The hull is built from a list of measured and predicted phases of these elements, in the same method. Most of those were relaxed by a learned potential and then loosely by DFT, which in a few left the potential's cell as it was.", "In our tests the cohesive energies of 22 transition metals missed by 0.4 eV per atom on average, and a compound carries its elements' errors in proportion.", "The states at the Fermi level are averaged over about 0.1 eV.", "The formation energy is relative to fcc Ca, fcc Ag and diamond Ge."], "structure": {"cell": {"a": 5.247, "c": 3.491}, "sites": [["Ca", "2e", 0, 0.5, 0.5], ["Ag", "1a", 0, 0, 0], ["Ge", "1c", 0.5, 0.5, 0]], "relaxed_in": "r²SCAN", "before_relaxation": {"source": "a calculated one from the Alexandria database", "space_group": "P4/mmm", "cell": {"a": 5.259, "c": 3.554}, "sites": [["Ca", "2e", 0, 0.5, 0.5], ["Ag", "1a", 0, 0, 0], ["Ge", "1c", 0.5, 0.5, 0]]}}, "values": {"formation_energy_eV_per_atom": -0.49, "energy_above_hull_meV_per_atom": 76, "cohesive_energy_eV_per_atom": 3.22, "band_gap_eV": 0.0, "states_at_fermi_level_per_eV_per_atom": 0.37, "unenhanced_sommerfeld_coefficient_mJ_per_K2_per_mol_of_atoms": 0.87, "density_g_per_cm3": 4.5, "volume_Å3_per_atom": 24.03, "magnetic_order": "none", "dimensions_of_bonding": 3, "is_polar": false, "nearest_neighbours_Å": {"Ca–Ag": 3.15, "Ca–Ge": 3.15}, "neighbours": {"Ca": "4 Ag at 3.15 Å, 4 Ge at 3.15 Å and 6 Ca (2 at 3.49 and 4 at 3.71 Å)", "Ag": "8 Ca at 3.15 Å and 2 Ag at 3.49 Å", "Ge": "8 Ca at 3.15 Å"}, "shortest_distances_of_other_pairs_Å": {"Ge–Ge": 3.49, "Ag–Ge": 3.71}, "lowest_mixture_of_other_formulas": [{"formula": "Ca2Ge", "space_group": "Pnma", "share_of_atoms": 0.536, "formation_energy_eV_per_atom": -0.723, "structure_is_from": "the Materials Project"}, {"formula": "Ca2Ag7", "space_group": "Cmcm", "share_of_atoms": 0.321, "formation_energy_eV_per_atom": -0.218, "structure_is_from": "the Materials Project"}, {"formula": "CaGe", "space_group": "Cmcm", "share_of_atoms": 0.143, "formation_energy_eV_per_atom": -0.757, "structure_is_from": "the Materials Project"}], "energy_above_that_mixture_meV_per_atom": 76}, "notes_on_the_results": {"notes": ["Another structure of this formula, one from the Materials Project in space group Fm-3m, lies 29 meV per atom below the crystal. That structure has a formation energy of −0.518 eV per atom and 24.0 Å³ per atom, and is listed with 4 atoms in its primitive cell. On its own mesh of k-points, that structure's gap is zero in r²SCAN.", "No lower state came from starting with parallel or opposed spins."]}, "run_times": {"relaxation_and_ground_state": ["The learned potential PET-MAD, first guess at the structure, which DFT may not use (4 atoms): 12 s on 4 vCPUs (AMD EPYC).", "r²SCAN single point, 9 runs: from 4 s (4 atoms, 384 k-points, light settings) to 25 s (8 atoms, 160 k-points, spin-polarised, light settings) on 4 vCPUs, summing to 2.1 min.", "r²SCAN relaxation (4 atoms, 350 k-points, 4 steps): 12 s on 4 vCPUs (Intel Xeon).", "r²SCAN relaxation (4 atoms, 2,106 k-points, 5 steps): 13 s on 16 vCPUs (Intel Xeon).", "r²SCAN single point with band energies (4 atoms, 448 k-points, bands at 228 k-points): 12 s on 4 vCPUs (Intel Xeon).", "Together these used 14 vCPU-minutes."]}}